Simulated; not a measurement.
{"formula": "PrGeBO5", "space_group": "P3_1", "property": "infrared spectrum", "method": {"name": "r²SCAN, from the harmonic vibrations at Γ and the Born charges", "program": "our DFT code", "known_error": "In our tests of r²SCAN on 200 measured infrared and Raman lines of 41 crystals, half of the frequencies were within 1.6% and nine in ten within 7%, soft ones worst, but no intensity was compared with a measurement; none of those tests used our PAW files with 4f in the core."}, "notes": ["By symmetry, the optical modes are 23A + 23E, seen in both Raman and infrared spectra.", "Only a few kinds of bond are examined in naming a mode's motion, so it may also stretch others.", "The lines are at their harmonic, transverse frequencies. Stability away from Γ wasn't calculated. Intensities are areas, averaged over directions and for a mole of the formula as it's written. A relative one has the largest as 100. Brackets give the direction of the field that is absorbed. Only the main shares of the kinetic energy are given.", "The remaining notes are on the crystal's structure and ground state.", "Pr is calculated as trivalent, with its 4f electrons held in the core, so their moment and levels are left out. Its PAW file is pslibrary's, regenerated with an added f projector that was set by agreement with VASP.", "Pr's filled 4f level can really lie above the anions' bands, and narrow the gap greatly.", "The gap in r²SCAN is usually too narrow, unless a real 4f level lies inside it."], "caution": "Some of these results are doubtful; see the notes after them.", "structure": {"cell": {"a": 6.983, "c": 6.802}, "sites": [["Pr", "3a", 0.0021, 0.4156, 0], ["Ge", "3a", 0.4226, 0.0066, 0.1673], ["B", "3a", 0.0163, 0.8996, 0.9697], ["O", "3a", 0.02, 0.0646, 0.1019], ["O", "3a", 0.138, 0.6126, 0.6762], ["O", "3a", 0.1564, 0.3508, 0.3439], ["O", "3a", 0.3259, 0.1411, 0.3278], ["O", "3a", 0.5474, 0.3892, 0.6535]], "relaxed_in": "r²SCAN", "starting_structure": "a calculated one from the Materials Project"}, "values": {"infrared_active_lines": 46, "strongest_line_cm-1": 724, "its_intensity_km_per_mol": 905, "total_intensity_km_per_mol": 6461, "highest_polar_longitudinal_frequency_cm-1": 1110, "lines": [{"frequency_cm-1": 92, "symmetry": "E (⊥ c)", "relative_intensity": 0, "raman_active": true, "kinetic_energy": "Pr 57%, O 26%, Ge 16%"}, {"frequency_cm-1": 94, "symmetry": "A (∥ c)", "relative_intensity": 0, "raman_active": true, "kinetic_energy": "Ge 46%, Pr 33%, O 20%"}, {"frequency_cm-1": 96, "symmetry": "A (∥ c)", "relative_intensity": 0, "raman_active": true, "kinetic_energy": "Pr 53%, O 35%"}, {"frequency_cm-1": 113, "symmetry": "E (⊥ c)", "relative_intensity": 0, "raman_active": true, "kinetic_energy": "Pr 56%, O 36%"}, {"frequency_cm-1": 116, "symmetry": "A (∥ c)", "relative_intensity": 2, "raman_active": true, "kinetic_energy": "Pr 57%, O 39%"}, {"frequency_cm-1": 126, "symmetry": "E (⊥ c)", "relative_intensity": 0, "raman_active": true, "kinetic_energy": "Pr 54%, O 31%"}, {"frequency_cm-1": 157, "symmetry": "A (∥ c)", "relative_intensity": 0, "raman_active": true, "kinetic_energy": "O 76%"}, {"frequency_cm-1": 168, "symmetry": "E (⊥ c)", "relative_intensity": 32, "raman_active": true, "kinetic_energy": "O 61%, Pr 30%"}, {"frequency_cm-1": 176, "symmetry": "A (∥ c)", "relative_intensity": 21, "raman_active": true, "kinetic_energy": "Pr 56%, O 33%"}, {"frequency_cm-1": 188, "symmetry": "E (⊥ c)", "relative_intensity": 7, "raman_active": true, "kinetic_energy": "O 48%, Pr 25%, Ge 24%"}, {"frequency_cm-1": 191, "symmetry": "A (∥ c)", "relative_intensity": 3, "raman_active": true, "kinetic_energy": "O 45%, Pr 32%, Ge 22%"}, {"frequency_cm-1": 208, "symmetry": "E (⊥ c)", "relative_intensity": 0, "raman_active": true, "kinetic_energy": "O 53%, Ge 31%"}, {"frequency_cm-1": 222, "symmetry": "A (∥ c)", "relative_intensity": 0, "raman_active": true, "kinetic_energy": "O 88%"}, {"frequency_cm-1": 236, "symmetry": "E (⊥ c)", "relative_intensity": 1, "raman_active": true, "kinetic_energy": "Ge 48%, O 43%"}, {"frequency_cm-1": 257, "symmetry": "E (⊥ c)", "relative_intensity": 7, "raman_active": true, "kinetic_energy": "O 70%, Ge 22%"}, {"frequency_cm-1": 268, "symmetry": "A (∥ c)", "relative_intensity": 0, "raman_active": true, "kinetic_energy": "Ge 68%, O 31%"}, {"frequency_cm-1": 295, "symmetry": "E (⊥ c)", "relative_intensity": 33, "raman_active": true, "kinetic_energy": "O 62%, Ge 33%"}, {"frequency_cm-1": 304, "symmetry": "A (∥ c)", "relative_intensity": 0, "raman_active": true, "kinetic_energy": "O 82%"}, {"frequency_cm-1": 318, "symmetry": "A (∥ c)", "relative_intensity": 0, "raman_active": true, "kinetic_energy": "O 95%"}, {"frequency_cm-1": 329, "symmetry": "A (∥ c)", "relative_intensity": 3, "raman_active": true, "kinetic_energy": "O 84%"}, {"frequency_cm-1": 342, "symmetry": "E (⊥ c)", "relative_intensity": 17, "raman_active": true, "kinetic_energy": "O 92%"}, {"frequency_cm-1": 373, "symmetry": "A (∥ c)", "relative_intensity": 28, "raman_active": true, "kinetic_energy": "O 72%, Ge 23%"}, {"frequency_cm-1": 392, "symmetry": "E (⊥ c)", "relative_intensity": 7, "raman_active": true, "kinetic_energy": "O 90%"}, {"frequency_cm-1": 401, "symmetry": "A (∥ c)", "relative_intensity": 7, "raman_active": true, "kinetic_energy": "O 94%"}, {"frequency_cm-1": 431, "symmetry": "E (⊥ c)", "relative_intensity": 20, "raman_active": true, "kinetic_energy": "O 89%"}, {"frequency_cm-1": 458, "symmetry": "E (⊥ c)", "relative_intensity": 0, "raman_active": true, "kinetic_energy": "O 86%"}, {"frequency_cm-1": 503, "symmetry": "E (⊥ c)", "relative_intensity": 6, "raman_active": true, "kinetic_energy": "O 92%"}, {"frequency_cm-1": 506, "symmetry": "A (∥ c)", "relative_intensity": 6, "raman_active": true, "kinetic_energy": "O 90%"}, {"frequency_cm-1": 551, "symmetry": "A (∥ c)", "relative_intensity": 2, "raman_active": true, "kinetic_energy": "O 66%, B 25%"}, {"frequency_cm-1": 618, "symmetry": "E (⊥ c)", "relative_intensity": 10, "raman_active": true, "kinetic_energy": "O 91%"}, {"frequency_cm-1": 630, "symmetry": "A (∥ c)", "relative_intensity": 4, "raman_active": true, "kinetic_energy": "O 94%"}, {"frequency_cm-1": 696, "symmetry": "E (⊥ c)", "relative_intensity": 25, "raman_active": true, "kinetic_energy": "O 77%"}, {"frequency_cm-1": 724, "symmetry": "E (⊥ c)", "relative_intensity": 100, "raman_active": true, "kinetic_energy": "O 63%, B 32%"}, {"frequency_cm-1": 737, "symmetry": "A (∥ c)", "relative_intensity": 21, "raman_active": true, "kinetic_energy": "O 83%"}, {"frequency_cm-1": 782, "symmetry": "E (⊥ c)", "relative_intensity": 51, "raman_active": true, "kinetic_energy": "O 80%, B 16%"}, {"frequency_cm-1": 799, "symmetry": "A (∥ c)", "relative_intensity": 22, "raman_active": true, "kinetic_energy": "O 72%, B 15%"}, {"frequency_cm-1": 805, "symmetry": "A (∥ c)", "relative_intensity": 7, "raman_active": true, "kinetic_energy": "O 72%, B 18%"}, {"frequency_cm-1": 825, "symmetry": "E (⊥ c)", "relative_intensity": 8, "raman_active": true, "kinetic_energy": "O 74%"}, {"frequency_cm-1": 848, "symmetry": "A (∥ c)", "relative_intensity": 13, "raman_active": true, "kinetic_energy": "O 53%, B 41%", "motion": "stretches B–O"}, {"frequency_cm-1": 859, "symmetry": "E (⊥ c)", "relative_intensity": 6, "raman_active": true, "kinetic_energy": "O 79%", "motion": "stretches B–O"}, {"frequency_cm-1": 865, "symmetry": "A (∥ c)", "relative_intensity": 3, "raman_active": true, "kinetic_energy": "O 69%, B 29%"}, {"frequency_cm-1": 916, "symmetry": "E (⊥ c)", "relative_intensity": 43, "raman_active": true, "kinetic_energy": "O 54%, B 45%", "motion": "stretches B–O"}, {"frequency_cm-1": 950, "symmetry": "A (∥ c)", "relative_intensity": 80, "raman_active": true, "kinetic_energy": "B 51%, O 49%", "motion": "stretches B–O"}, {"frequency_cm-1": 984, "symmetry": "E (⊥ c)", "relative_intensity": 97, "raman_active": true, "kinetic_energy": "B 62%, O 37%", "motion": "stretches B–O"}, {"frequency_cm-1": 1001, "symmetry": "A (∥ c)", "relative_intensity": 14, "raman_active": true, "kinetic_energy": "B 68%, O 31%", "motion": "stretches B–O"}, {"frequency_cm-1": 1106, "symmetry": "E (⊥ c)", "relative_intensity": 5, "raman_active": true, "kinetic_energy": "B 58%, O 42%", "motion": "stretches B–O"}]}, "ground_state": {"method": "r²SCAN", "program": "our DFT code", "energy_above_hull_meV_per_atom": 0, "magnetic_order_without_4f_moments": "none"}, "notes_on_the_results": {"notes": ["The second strongest line, at 984 cm⁻¹, is 97% as strong as the strongest, so a small error could make them change places.", "The Born charges, as means over directions and each element's atoms, are 4.05 for Pr, 3.28 for Ge, 2.57 for B and −1.98 for O. A line's dipole needn't follow from the mean Born charges, since their principal values run from −2.75 to −1.16 for O."]}, "run_times": {"this_property": ["Our DFT code, r²SCAN DFPT Γ-point phonons, permittivity and Born charges with their ground state (24 atoms, 4×4×4 k-mesh): 21 min on 16 vCPUs (AMD EPYC)."]}}